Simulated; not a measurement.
{"material": "amorphous Sn₆₅In₂₉W₆ oxide", "nominal_atomic_percent": {"In": 9.95, "O": 65.69, "Sn": 22.3, "W": 2.06}, "how_its_cells_were_made": "The learned potential PET-MAD-S 1.6 cooled 6 melts of about 100 atoms (starting temperature 3600 to 4000 K) at 79 to 89 K/ps, with its pressure corrected to DFT's, to 45% of their starting temperature, and then to 300 K in a few ps. VASP, in r²SCAN+rVV10 without spin, then relaxed each glass's atoms and volume at 0 K. Springs kept the hot anions from pairing. So fast a quench leaves more disorder than a real glass has, and the composition may really crystallise or unmix.", "cells": 6, "density": {"method": "The volume that VASP's r²SCAN+rVV10 gave after the learned potential's quench.", "known_error": "It was 4% from the measured density (root mean square) in 45 oxide glasses and dense films.", "g_per_cm3": 6.77}, "thermal_conductivity": {"method": "Calculated by the harmonic theory of Allen and Feldman, in r²SCAN+rVV10 without spin, by our plane-wave PAW DFT code. That relaxed each cell's atoms again at its volume, to 0.003 eV/Å, and found its force constants by perturbation theory, at 500 eV and Γ. They were interpolated to 4×4×4 wavevectors, with the long-ranged forces of the Born charges. A mode's diffusivity sums its couplings to the others by the heat flux, and we gave that sum's delta function a Gaussian's standard deviation of 1 to 1.1 meV, which is four spacings of the lower half of the modes. The modes have Bose–Einstein statistics, and the structure is frozen at every temperature. Anharmonicity, the long free paths of sound waves, any electrons' heat and a film's interfaces are left out.", "known_error": "It usually reads low, and it failed its check on films. For about 55 bulk oxide glasses at room temperature, it gave a median 0.8 of the measured value, and 0.65 to 1.1 for eight in ten. About a quarter of those were measured as diffusivities, which we multiplied by our own heat capacities. For 19 oxide and nitride films the median was 0.8 too, but that range was 0.5 to 1.6, and it predicted the changes between one laboratory's films no better than assuming none. In–Zn and In–Ga–Zn oxides read 0.45 to 0.75, and no oxide of Hf or Zr could be checked. Other temperatures are nearly unchecked, and the cold values can be much lower still, as Si₃N₄'s was at 100 K.", "numerical_tests": "In tests on three to fourteen oxide cells each, other k-points, a higher cutoff or HSE06 moved the value at 300 K by under 2%. Twice the atoms moved Al₂O₃'s by 2%, and SiO₂'s by −1 ± 8%. VASP's force constants, with our own sum, agreed within 3% in two cells.", "at_300_k_w_per_m_k": 0.782, "its_standard_error_over_the_cells": 0.005, "by_cell_at_300_k_w_per_m_k": {"1": 0.78, "2": 0.79, "3": 0.801, "4": 0.785, "5": 0.769, "6": 0.77}, "thermal_diffusivity_at_300_k_mm2_per_s": 0.318, "by_temperature_w_per_m_k": {"100 K": 0.429, "150 K": 0.569, "200 K": 0.666, "250 K": 0.734, "300 K": 0.782, "400 K": 0.842, "500 K": 0.875, "600 K": 0.894}}, "minimum_thermal_conductivity": {"method": "Cahill and Pohl's formula, for comparison, with the speeds of sound from Voigt's averages of VASP's r²SCAN+rVV10 elastic constants. For those a learned potential proposed how the ions follow a strain.", "known_error": "For about 75 oxides and nitrides, the value at 300 K was a median 1.0 times the measured one, and 0.7 to 1.6 for eight in ten. Such cells' Young's moduli average about a fifth under the measured ones, so the speeds are probably a tenth low.", "longitudinal_and_transverse_speeds_km_per_s": [5.02, 2.5], "at_300_k_w_per_m_k": 0.91, "at_high_temperature_w_per_m_k": 1.0}, "thermodynamics": {"method": "Our harmonic sums over the same r²SCAN+rVV10 modes of our DFT code, at constant volume.", "known_error": "They weren't checked against measurements. They leave out anharmonicity, expansion, the glass transition and the configurational entropy.", "heat_capacity_j_per_g_k": {"100 K": 0.156, "150 K": 0.23, "200 K": 0.288, "250 K": 0.331, "300 K": 0.363, "400 K": 0.404, "500 K": 0.427, "600 K": 0.441}, "vibrational_entropy_at_300_k_j_per_k_and_mole_of_atoms": 20.4, "zero_point_energy_mev_per_atom": 67.3}, "vibrations": {"method": "Our sums over the same harmonic r²SCAN+rVV10 modes and Allen–Feldman diffusivities of our DFT code, with the cells pooled. A participation ratio is 1 where all atoms share a mode's energy equally.", "known_error": "They weren't checked against measurements. In four cells of various glasses, VASP's wavenumbers agreed within about 5 cm⁻¹ (root mean square). So small a cell describes the lowest band poorly, and overstates a localised mode's participation ratio.", "columns": ["per cent of the modes", "their mean diffusivity in mm²/s", "per cent of the conductivity at 300 K", "their mean participation ratio at Γ", "per cent of the infrared intensity at Γ, by the Born charges of every cell"], "by_wavenumber_per_cm": {"0 to 50": [1.7, 0.858, 6.0, 0.19, 0.3], "50 to 100": [7.9, 0.483, 15.7, 0.26, 1.2], "100 to 150": [10.4, 0.441, 18.4, 0.3, 2.1], "150 to 200": [9.6, 0.38, 14.2, 0.38, 3.9], "200 to 250": [9.7, 0.311, 11.4, 0.4, 7.0], "250 to 300": [8.2, 0.237, 7.0, 0.36, 7.4], "300 to 350": [6.0, 0.197, 4.0, 0.31, 9.0], "350 to 400": [5.3, 0.198, 3.3, 0.25, 8.0], "400 to 450": [5.9, 0.221, 3.9, 0.25, 10.1], "450 to 500": [6.3, 0.247, 4.3, 0.26, 12.1], "500 to 550": [5.9, 0.255, 3.8, 0.25, 10.9], "550 to 600": [5.4, 0.245, 3.0, 0.23, 7.7], "600 to 650": [4.9, 0.233, 2.4, 0.21, 6.1], "650 to 700": [4.6, 0.187, 1.6, 0.17, 4.4], "700 to 750": [3.9, 0.123, 0.8, 0.13, 3.7], "750 to 800": [2.2, 0.079, 0.3, 0.07, 2.6], "800 to 850": [1.0, 0.066, 0.1, 0.04, 2.5], "850 to 900": [0.4, 0.05, 0.0, 0.04, 0.4], "900 to 950": [0.4, 0.01, 0.0, 0.03, 0.5], "950 to 1000": [0.1, 0.009, 0.0, 0.03, 0.2]}}, "dielectric_response": {"method": "Perturbation theory in r²SCAN+rVV10 by our DFT code, on a shifted 2×2×2 mesh, with the ions' part from the harmonic modes at Γ. One soft mode can dominate that part in a cell, so these are medians over every cell.", "known_error": "These weren't themselves checked against measurements. In 356 oxide cells both constants were a median 2% above those of a method in VASP, whose static constant erred by about 25% against measured oxides. That one was 1.6 to 1.8 times too high for five of nine films with much La or Zr, and only 0.4 to 0.6 of the four highest measured constants, those of Nb₂O₅, SrTa₂O₆, LaLuO₃ and a bismuth borate.", "electronic_dielectric_constant": 4.38, "static_dielectric_constant": 16.1, "mean_born_charges_e": {"In": 3.44, "O": -2.11, "Sn": 4.13, "W": 5.75}}, "run_times": ["r²SCAN+rVV10 relaxation, perturbation theory with a field and Allen–Feldman sums in our DFT code, 6 runs (99 to 102 atoms): 628 to 767 s each on 16 vCPUs (AMD EPYC)."]}